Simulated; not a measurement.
{"formula": "SnS2", "space_group": "Fd-3m", "property": "point defect", "of": {"defect": "Nb on Sn's site"}, "method": {"name": "r²SCAN supercell at one k-point, searched from several starting structures in PBEsol, corrected for its size, and set against HSE06's band edges", "program": "VASP 6.6.1, with our DFT code for the band edges and the permittivity, and pydefect 0.10.1 for the correction", "known_error": "Twenty donors' levels were 0.15 eV from measured ones on average, but the seven deeper than 0.1 eV were 0.4 off and the worst 1.4; formation energies were 0.5 eV off for Schottky and Frenkel pairs, nearly all in halides, and a like calculation of neutral oxygen vacancies was 0.8 eV off."}, "notes": ["Where Nb has a partly filled d or f shell, its levels are less sure, since r²SCAN misplaces such a shell.", "Each charge's spin was chosen at a k-point that splits degenerate levels, and in PBEsol unless another came close there, so a higher one may be the true one. Only the nearest neighbours are listed, so longer bonds may be left out.", "The remaining notes are on the crystal's structure and ground state.", "The gap in r²SCAN is typically 20 to 30% too narrow, by our tests."], "caution": "Some of these results are doubtful; see the notes after them.", "structure": {"origin_choice": 2, "cell": {"a": 10.44}, "sites": [["Sn", "16c", 0, 0, 0], ["S", "32e", 0.2469, 0.2469, 0.2469]], "relaxed_in": "r²SCAN", "starting_structure": "a calculated one from the Materials Project"}, "values": {"host_band_gap_eV": 2.08, "stable_charges": [1, 0, -1], "further_charges_may_be_stable": true, "transition_levels": [{"charges": "+1/0", "above_valence_band_eV": 1.35, "below_conduction_band_eV": 0.72}, {"charges": "0/-1", "above_valence_band_eV": 1.68, "below_conduction_band_eV": 0.4}], "formation_energy_with_fermi_level_at_valence_band_top_eV": {"+1": -0.34, "0": 1.01, "-1": 2.69, "-2": 5.03, "-3": 7.59}, "formation_energy_with_fermi_level_in_mid_gap_eV": 0.7, "growth_for_these_energies": {"favours_the_defect": "most", "chemical_potentials_from_elements_at_0_K_eV": {"Nb": -3.08, "Sn": -0.9}, "in_equilibrium_with": ["solid NbS₂ from the Materials Project"]}, "unpaired_electrons": {"+1": 0, "0": 1, "-1": 2}, "capture_of_a_carrier": {"charge_before": 0, "captures": "hole", "zero_phonon_line_eV": 1.36, "relaxation_energy_eV": 0.34, "mean_phonon_energy_meV": 25, "huang_rhys_factor": null, "classical_barrier_to_nonradiative_capture_eV": 0.76, "emission_peak_if_radiative_eV": 1.02, "emission_width_at_300_K_eV": 0.32}}, "ground_state": {"method": "r²SCAN", "program": "our DFT code", "energy_above_hull_meV_per_atom": 0, "magnetic_order": "none"}, "notes_on_the_results": {"notes": ["Charges from +2 to −3 were calculated, in a supercell of 48 atoms whose images lie 10.4 Å apart. There, at one mean-value k-point, away from Γ, VASP relaxed 24 defect structures with PBEsol, and then, with r²SCAN, the best at each charge that the defect held. A relaxation stops, often at its first step in the second functional, once it is predicted to gain under 4 meV more in the first or 8 meV in the second, and that gain is counted. One that runs out of steps may have up to 50 meV left. The size correction (after Kumagai and Oba) uses a static permittivity of 12.6.", "Aligned by the mean electrostatic potential, HSE06's valence-band top lies 0.36 eV below r²SCAN's, and its conduction-band bottom 0.18 eV above r²SCAN's, whose gap is 1.54 eV with the supercell's settings. These values leave out spin–orbit coupling, which hardly changes the ground state's gap. Unless it is said below, a deep level stays put while those edges move, so its depth changes by that edge's shift.", "At a charge of +1, it has 6 S at 2.33 to 2.76 Å, where Sn had 6 S at 2.58 Å, and lies 0.4 Å off the site. At a charge of 0, with one unpaired electron and 64% of the atoms' spin on one Nb, it has 6 S at 2.38 to 2.72 Å, where Sn had 6 S at 2.58 Å, and lies 0.3 Å off the site. At a charge of +2, with one unpaired electron and 69% of the atoms' spin on two S, it has 6 S at 2.35 to 2.69 Å, where Sn had 6 S at 2.58 Å, and lies 0.5 Å off the site. At a charge of −1, with two unpaired electrons and 62% of the atoms' spin on one Nb, it has 6 S at 2.53 Å, where Sn had 6 S at 2.58 Å.", "At a charge of 0 the defect can capture a hole from the valence-band top, which frees 1.36 eV. The atoms then move, by 7.8 amu^½ Å in mass-weighted distance, and give 0.34 eV to phonons, so the emission peaks at 1.02 eV. Of that relaxation, 0.14 eV is the correction for the cell's size, mostly for the ions' polarisation beyond it. The motion and its forces are only those within the cell. By the forces that set off that motion, the phonons' mean energy is 25 meV, and so the Huang–Rhys factor is 14. That makes the band 0.22 eV wide at half its height in the cold, and 0.32 eV at 300 K. The two states' parabolas cross 0.76 eV up, which is the classical barrier to capture without light. Any error in HSE06's gap passes into these energies. Stiff modes rule the phonons' mean energy, and far softer ones the atoms' motion, so that Huang–Rhys factor can't be trusted. This isn't the light of a transition within Nb's own d or f shells, which wasn't calculated. In our tests in GaN, this method's emission peaks were 0.15 to 0.9 eV too low.", "At a charge of +2 the last hole lies on the host, is repelled by the defect, and is bound by less than the valence-band top moves from r²SCAN to HSE06, so that charge isn't counted. Whether a charge more positive than +1 is stable isn't known, since that turns on an energy that this method can't give.", "These numbers aren't settled, and are only for information. With the Fermi level at the valence-band top, the formation energy came out at −0.43 eV at a charge of +2. Counted from the valence-band top, the runs put the level (+2/+1) at 0.09 eV.", "With the Fermi level less than 0.34 eV above the valence-band top its energy is below zero, so it would form until it had pushed the Fermi level back.", "Another form of this crystal is 4 meV per atom lower, so this one may be unstable to a distortion that this supercell can't hold."]}, "run_times": {"this_property": ["Our DFT code, HSE06 single point (12 atoms, 3×3×3 k-mesh): 15 s on 16 vCPUs (AMD EPYC).", "Our DFT code, HSE06 single point with band energies (12 atoms, 3×3×3 k-mesh, bands at 1 k-point): 16 s on 16 vCPUs (AMD EPYC).", "Our DFT code, r²SCAN single point with band energies (12 atoms, 4×4×4 k-mesh, bands at 4 k-points): 7 s on 4 vCPUs (Intel Xeon 6975P-C).", "Our DFT code, r²SCAN DFPT Γ-point phonons, permittivity and Born charges with their ground state (12 atoms, 4×4×4 k-mesh, further k-points of its own for the field's response): 62 s on 4 vCPUs (Intel Xeon 6975P-C).", "pydefect, finite-size charge corrections, 41 runs: 2 to 4 s each on 4 vCPUs, summing to 1.7 min.", "Its runs, timed or not, include those on the perfect crystal, and any on an element, but not those behind its hull of competing phases."]}}